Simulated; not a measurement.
{"formula": "Ba8Pd3Au", "space_group": "R-3m", "property": "magnetic moments under pressure", "method": {"name": "r²SCAN+rVV10, from cells of slightly less and more volume with the shape and atoms relaxed, at 0 K", "program": "dft", "known_error": "In our tests of r²SCAN on three strongly magnetic metals, the net moment's fall with pressure was within 12% of the measured one in two of them, but three times too small in YFe₂, and in 29 crystals whose d ln m/d ln V was 1 or more, another meta-GGA found no magnetic order in half, and typically differed by a factor of two in the rest."}, "notes": ["Its molecules, chains or layers are only weakly bound to one another, so the modulus, and any slope per GPa, is rough.", "The values leave out spin–orbit coupling."], "caution": "The crystal's structure or ground state is in some doubt; see the notes after the results.", "structure": {"cell": {"a": 9.25, "c": 21.79}, "sites": [["Ba", "6c", 0, 0, 0.2454], ["Ba", "18h", 0.1624, 0.8376, 0.0877], ["Pd", "9d", 0.5, 0, 0.5], ["Au", "3b", 0, 0, 0.5]], "relaxed_in": "r²SCAN+rVV10", "starting_structure": "a calculated one from the Alexandria database"}, "values": {"log_moment_slope_with_log_volume": -1.82, "hydrostatic_bulk_modulus_GPa": 12.8}, "ground_state": {"method": "r²SCAN+rVV10", "program": "dft", "energy_above_hull_meV_per_atom": 3, "magnetic_order": "ferromagnetic", "kind_of_order_is_decided_in_this_method": false}, "notes_on_the_results": {"notes": ["With 2% less and more volume (steps of 0.02 in ln V), and the shape and atoms relaxed, in the same magnetic order, the pressure changes by +0.27 and −0.24 GPa, which is a bulk modulus of 12.8 GPa. Each 1% of volume changes a by 0.18% and c by 0.65%.", "The integral of the spin density's size, which is 0.16 μB per atom, changes by +2.89% when squeezed and by −4.40% when stretched, so d ln m/d ln V is −1.82. The net moment changes by +0.021 and −0.034 μB per formula unit.", "The remaining notes are on the crystal's structure and ground state.", "The magnetic order is undecided, since no order with opposed spins was tried. DFT often gives a metal weak moments that the real one lacks, so this one's may not be real."]}, "run_times": {"this_property": ["r²SCAN+rVV10 relaxation in a fixed cell, 5 runs (12 atoms, 243 k-points, spin-polarised): from 50 s (2 steps) to 78 s (3 steps) on 16 vCPUs (AMD EPYC), summing to 5.2 min."]}}